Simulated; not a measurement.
{"series": "A molecule parts over two of the surface's atoms (the etchant: HF; the proton's relay: H₂O; the cation's halogens: F; the atoms to which its halves are drawn: a cation and N)", "what_changes": "the surface and its site", "about": "These values are gathered from the members' own records, and the series may have further members that aren't given here. A pair of members is compared in the methods that have both. The methods disagree on it if two put it in opposite orders, each by more than any stated margin, and it's otherwise too close to tell if one is within that margin. Signs are counted likewise. A percentage is null where the mean size is within the margin. Agreement between methods doesn't show that they're right.", "quantities": [{"quantity": "the adsorption energy, in eV", "methods_and_checks": ["Plane-wave PAW DFT on slabs in the DFT code, with no zero-point terms. A learned potential proposed the structures, r²SCAN+rVV10 converged them, and any other method is a single point on those. This sort of step hasn't been checked against measurements. Where 17 saddles from the same search were set against experiments, mostly for small molecules on silicon and metals, r²SCAN+rVV10's energy from the gas was off by 0.38 eV on average (70% of their mean size), and too low in 16. RPBE has no dispersion term, so can put a state that dispersion binds, as it does a large adsorbed molecule, far too high. The methods' agreement is therefore also counted without it."], "members": [{"member": "GaN(0001), with three F for every four top Ga atoms; site 2, Ga and N", "note": "Its own record lists a doubt. Its path starts after some of the surface's atoms have changed their bonds, whose barrier wasn't calculated. In its path's product the new halogen lies nearer to a second cation, Ga91.", "r²SCAN+rVV10": -3.34, "HSE06-D3(BJ)": -3.15, "rev-vdW-DF2": -2.81, "RPBE": -1.81, "ωB97M-V": -3.13}, {"member": "GaN(10-10), with one F on each top Ga and one H on each top N; site 1, Ga and N", "note": "Its own record lists a doubt.", "r²SCAN+rVV10": -1.35, "HSE06-D3(BJ)": -1.2, "rev-vdW-DF2": -1.17, "RPBE": -0.57, "ωB97M-V": -1.21}], "agreement": {"margin": 0.03, "all methods but RPBE": {"on_each_member's_sign": {"agree": 2, "disagree": 0}, "on_each_pair's_order": {"agree": 1, "disagree": 0}}, "all methods": {"on_each_member's_sign": {"agree": 2, "disagree": 0}, "on_each_pair's_order": {"agree": 1, "disagree": 0}}, "HSE06-D3(BJ) against r²SCAN+rVV10": {"on_each_member's_sign": {"agree": 2, "disagree": 0}, "on_each_pair's_order": {"agree": 1, "disagree": 0}, "mean_difference": 0.17, "mean_absolute_difference_as_percent_of_the_mean_size": 7.2, "mean_absolute_difference_in_changes_between_members_as_percent_of_their_mean_size": 2.0}, "rev-vdW-DF2 against r²SCAN+rVV10": {"on_each_member's_sign": {"agree": 2, "disagree": 0}, "on_each_pair's_order": {"agree": 1, "disagree": 0}, "mean_difference": 0.355, "mean_absolute_difference_as_percent_of_the_mean_size": 15.1, "mean_absolute_difference_in_changes_between_members_as_percent_of_their_mean_size": 17.6}, "ωB97M-V against r²SCAN+rVV10": {"on_each_member's_sign": {"agree": 2, "disagree": 0}, "on_each_pair's_order": {"agree": 1, "disagree": 0}, "mean_difference": 0.175, "mean_absolute_difference_as_percent_of_the_mean_size": 7.5, "mean_absolute_difference_in_changes_between_members_as_percent_of_their_mean_size": 3.5}, "RPBE against r²SCAN+rVV10": {"on_each_member's_sign": {"agree": 2, "disagree": 0}, "on_each_pair's_order": {"agree": 1, "disagree": 0}, "mean_difference": 1.16, "mean_absolute_difference_as_percent_of_the_mean_size": 49.3, "mean_absolute_difference_in_changes_between_members_as_percent_of_their_mean_size": 37.7}}}]}